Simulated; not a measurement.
{"formula": "RbGaPaBr6", "space_group": "P-31c", "property": "Bader charges", "method": {"name": "r²SCAN+rVV10, with Bader's analysis of the density", "program": "our DFT code", "known_error": "In our tests on over 100 crystals, our DFT code's and VASP's mean charges of an element differed by 0.01 e in the median, and by about 0.3 e at most, in perchlorates, where our DFT code's match a calculation with all the electrons."}, "notes": ["A Bader charge is not an oxidation state: in a salt it's usually smaller, and in an alloy it also counts how the atoms share the space.", "Our own script averages the atoms' charges, and gives any maximum of the density on a bond between two like atoms of a non-metal or metalloid to those atoms.", "The values leave out spin–orbit coupling.", "The remaining notes are on the crystal's structure and ground state.", "Few compounds of Pa have been made, so a missing competing phase is likelier than usual.", "A partly filled 5f shell has several states in r²SCAN, and a calculation can end in one that is up to 0.1 eV per atom above the lowest, with another gap and another ranking of the magnetic orders.", "r²SCAN puts the filled 5f levels of protactinium too high and the empty ones too low, so the real gap may be much wider than r²SCAN's, as it was by 1.5 to 2 eV in our tests of three dioxides.", "With spin–orbit coupling a gap in r²SCAN+rVV10 is usually too narrow, so it needn't be nearer the real one than the gap without.", "r²SCAN+rVV10 can choose the wrong magnetic order, or give one to a crystal that really has none."], "caution": "The crystal's structure or ground state is in some doubt; see the notes after the results.", "structure": {"cell": {"a": 7.765, "c": 13.444}, "sites": [["Rb", "2b", 0, 0, 0], ["Ga", "2c", "1/3", "2/3", 0.25], ["Pa", "2d", "2/3", "1/3", 0.25], ["Br", "12i", 0.0255, 0.3832, 0.6305]], "relaxed_in": "r²SCAN+rVV10", "starting_structure": "a calculated one from the Alexandria database"}, "values": {"mean_charges_e": {"Rb": 0.86, "Ga": 0.7, "Pa": 2.32, "Br": -0.65}, "mean_basin_volumes_Å3": {"Rb": 29.5, "Ga": 23.9, "Pa": 20.9, "Br": 43.5}}, "ground_state": {"method": "r²SCAN+rVV10", "program": "our DFT code", "energy_above_hull_meV_per_atom": 61, "magnetic_order": "ferromagnetic", "kind_of_order_is_decided_in_this_method": false}, "notes_on_the_results": {"notes": ["The basins leave out 4% of the cell, where the density is under 0.001 electrons per bohr³.", "The remaining notes are on the crystal's structure and ground state.", "The ground state's moments on protactinium are the spins alone, without the orbital moments that spin–orbit coupling brings. The real moments on protactinium, and their order, may be quite different, or they may vanish.", "The magnetic order is undecided, since the lowest states are too close to rank with confidence. The spins lie 7.8 Å or more apart and hardly couple, so they would be paramagnetic at all but the lowest temperatures."]}, "run_times": {"this_property": ["Our DFT code, r²SCAN+rVV10 single point with Bader charges (18 atoms, 75 k-points, spin-polarised): 36 s on 16 vCPUs (Intel Xeon)."]}}